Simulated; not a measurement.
{"step": "SiBrN(CH3)2* → N(CH3)2* + SiBr*", "face": "Mo₅Si₃(110)", "about": "Part of a network of reactions for the thermal atomic layer deposition of Mo5Si3 on itself. The slab was cut from the crystal at rev-vdW-DF2's lattice (a = 9.661, c = 4.905 Å), and is 6.8 Å thick, with its lowest 39% of atoms held and Si outermost. In rev-vdW-DF2 it had the lowest surface energy of 18 endings of 3 low-index faces that aren't polar, each in its smallest cell, at chemical potentials midway between those of the film's equilibria with its two neighbouring solids. In rev-vdW-DF2's tests of this slab with Cl, CO and an adatom, a finer k-mesh than the energies' moved an energy of adsorption by up to 0.01 eV (0.7%), a wider cell (where the site was the same) by 0.010 eV (0.5%), and more held layers by 0.11 eV (5.8%), where the percentages are of those energies' mean size.", "method": "Plane-wave PAW DFT in our DFT code. rev-vdW-DF2 made the structures and vibrations, from starts that learned potentials proposed, and r²SCAN+rVV10, optB88-vdW and RPBE are single points on those structures. optB88-vdW is close kin to rev-vdW-DF2, so their agreement shows little, and RPBE has no dispersion, so it binds large fragments too weakly. A star marks what is adsorbed. Each fragment is alone in its cell on a clean face, where a film that grows is crowded and rough. Energies are electronic, with no zero-point energy unless they say so. The slab is Mo30Si24, with its lowest 21 atoms held, in a cell of 1.01 nm² by 25 Å, with a dipole correction. Its k-mesh is 2×2 shifted for structures and 3×3 for energies, which are extrapolated from a Gaussian smearing of 0.2 eV. Each energy had a search for lower electronic states. rev-vdW-DF2's also tested for a magnet, and the other methods have spin only where it found one. Wavenumbers are with the slab held still, so by the reduced mass the stretch of a bond to one of its atoms is too low, by up to about half where that atom is much the lighter. Reactants and products are each at their lowest found, and apart, from runs that aren't among those timed here. Atoms count as bonded within 1.22 times the sum of their covalent radii plus 0.1 Å, and hollows of different stacking aren't told apart.", "search": "The learned potential PET-MAD began 18 scans and 40 guesses with the bonds half made, and refined the lowest, which it also tried at 24 other places. Another learned potential climbed from 32 copies of the lowest tops. DFT tried 4 of the lowest paths, and a lower one may exist. Moves between sites and conformers are taken to be faster than the step. One calculator jumped between all these structures, which is the likely cause of any warning on its trajectory's energy.", "known_errors": ["Against 15 barriers of small molecules on Ru, Rh, Ir and NiAl, derived from measurements (three are those of functionals that match molecular beams, one of them RPBE), the mean absolute error was 0.41 eV (46% of the mean size) in rev-vdW-DF2, 0.50 (55%) in r²SCAN+rVV10, 0.35 (39%) in optB88-vdW and 0.16 (18%) in RPBE. On average rev-vdW-DF2 put the 7 from the gas 0.56 eV (77%) too low, the 5 splittings on the surface 0.29 eV (31%) too low and the 3 recombinations 0.28 eV (22%) too high. In rev-vdW-DF2, 29 differences between them of over 0.2 eV (0.87 on average) were 58% off, and 86% had the right sign. So rev-vdW-DF2 missed our pass mark (0.2 eV and 25%, with differences under 50% off and 85% right in sign). RPBE met it. Trends between faces are barely tested. No measured case had a halogen, a precursor or a large ligand, or was on Mo or a silicide.", "A random 162 steps were searched again on PET-MAD alone, about three times as hard and from another seed. In rev-vdW-DF2 its top was over 0.1 eV lower (about 14% of a typical barrier) in 24, and that much higher in 11. Only 10 of the lower ones were converged saddles that lead to the products, and those were at most 0.5 eV lower.", "As a test of the program alone, VASP made r²SCAN+rVV10 single points on the same structures for 1099 steps of smaller fragments without spin. Its barriers differed from our DFT code's by a mean 0.004 eV (0.6% of their mean size), and by at most 0.03."], "outcome": "The top is a saddle that was converged on DFT's forces, with a negative curvature along its mode. DFT relaxations from its two sides gave the structures before and after it. Those could stop at 0.05 eV/Å, so either may be a shelf and no true minimum.", "top_above_the_reactants_eV": {"rev-vdW-DF2": 0.89, "r²SCAN+rVV10": 0.99, "optB88-vdW": 0.93, "RPBE": 0.95, "range": "0.10 eV, 11% of their mean size (0.10 eV without RPBE)"}, "reaction_energy_eV": {"rev-vdW-DF2": -0.36, "r²SCAN+rVV10": -0.38, "optB88-vdW": -0.33, "RPBE": -0.21, "range": "0.17 eV, 53% of their mean size (0.05 eV without RPBE)", "signs": "agree"}, "rates": {"about": "By transition-state theory, at kT/h over the highest in free energy of the top and the two sides, with no tunnelling, diffusion or count of equivalent paths. Where two fragments meet, a constant is per site, and is to be multiplied by both coverages. The adsorbate's atoms vibrate harmonically on a rigid slab, with imaginary modes and those under 50 cm⁻¹ raised to that, which understates the entropy of what is loosely bound.", "°C": [200, 300, 400], "forward": {"rev-vdW-DF2_zero_point_change_to_the_top_eV": -0.01, "rev-vdW-DF2_prefactor_over_the_top_at_300_°C_per_s": "5.1e+11", "log10_rate_constant_per_s": {"rev-vdW-DF2": [2.4, 4.0, 5.1], "r²SCAN+rVV10": [1.3, 3.1, 4.4], "optB88-vdW": [2.0, 3.7, 4.9], "RPBE": [1.7, 3.4, 4.7], "range": [1.1, 0.9, 0.7], "range_without_RPBE": [1.1, 0.9, 0.7]}}, "backward": {"rev-vdW-DF2_zero_point_change_to_the_top_eV": -0.02, "rev-vdW-DF2_prefactor_over_the_top_at_300_°C_per_s": "5.6e+12", "log10_rate_constant_per_s": {"rev-vdW-DF2": [-0.4, 1.9, 3.5], "r²SCAN+rVV10": [-1.7, 0.8, 2.6], "optB88-vdW": [-0.4, 1.9, 3.5], "RPBE": [0.5, 2.7, 4.2], "range": [2.2, 1.9, 1.6], "range_without_RPBE": [1.3, 1.1, 0.9]}}}, "in_rev-vdW-DF2": {"apart": {"SiBrN(CH3)2*": "Si to 2 Mo", "N(CH3)2*": "N to 2 Mo", "SiBr*": "Si to 2 Mo and 1 Si"}, "along_the_path": {"before": {"eV_against_the_top_on_the_structures_mesh": -0.13, "parting_N5–Si10_Å": 1.99, "bonded": "N to 1 Si; Si to 2 Mo"}, "top": {"eV_against_the_top_on_the_structures_mesh": 0.0, "parting_N5–Si10_Å": 2.52, "bonded": "N to 1 Si; Si to 2 Mo"}, "after": {"eV_against_the_top_on_the_structures_mesh": -0.7, "parting_N5–Si10_Å": 4.25, "bonded": "N to 1 Si; Si to 2 Mo and 1 Si"}}, "at_the_top": {"bonds_to_the_slab_Å": {"N5–Si(s)": [1.91], "Si10–Mo(s)": [2.4, 2.52]}, "own_bonds_Å": {"C1–N5": 1.47, "N5–C6": 1.47, "Si10–Br11": 2.26}, "bader_charge_e": -0.58, "bader_charges_e": {"C1": 0.29, "N5": -1.28, "C6": 0.29, "Si10": 0.67, "Br11": -0.64}, "work_function_eV": {"clean": 4.92, "with_it": 4.34}, "d_band_centre_of_the_bonded_atoms_when_clean_eV": -0.32, "largest_move_of_a_slab_atom_Å": 0.27, "wavenumbers_cm-1": "134i 28 53 89 109 149 161 234 238 261 267 297 353 455 494 873 1010 1059 1103 1116 1189 1376 1399 1412 1422 1430 1440 2870 2892 2952 2958 2996 2999", "structure_Å": "C1 0.00 0.00 2.89; H2 -1.05 -0.23 3.14; H3 0.52 0.34 3.80; H4 0.49 -0.92 2.54; N5 0.08 1.04 1.85; C6 -0.45 2.30 2.38; H7 -1.53 2.23 2.64; H8 0.11 2.56 3.30; H9 -0.33 3.11 1.65; Si10 2.42 1.54 1.06; Br11 3.35 0.67 2.93; Si(s) -0.59 0.42 0.17; Mo(s) 3.44 2.92 -0.78; Mo(s) 1.63 0.81 -1.08"}}, "run_times": ["a search for a fragment's poses with the learned potential PET-MAD (65 atoms): 554 s on 16 vCPUs (AMD EPYC).", "a search for a step's saddles with the learned potential PET-MAD (65 atoms): 1,335 s on 16 vCPUs (Intel Xeon).", "rev-vdW-DF2 search for a saddle and its ends in our DFT code, with the learned potential PET-MAD choosing the steps, 2 runs (65 atoms): 312 to 1,028 s each on 16 vCPUs (Intel Xeon).", "rev-vdW-DF2 relaxation of a slab in our DFT code (54 atoms): 20 s on 16 vCPUs (AMD EPYC).", "rev-vdW-DF2 single point on a slab in our DFT code, with a search for lower electronic states, 3 runs (54 to 65 atoms): 17 to 448 s each on 16 vCPUs (AMD EPYC, Intel Xeon).", "r²SCAN+rVV10 single point on a slab in our DFT code, with a search for lower electronic states, 2 runs (54 to 65 atoms): 51 to 72 s each on 16 vCPUs (AMD EPYC).", "optB88-vdW single point on a slab in our DFT code, with a search for lower electronic states, 2 runs (54 to 65 atoms): 41 to 57 s each on 16 vCPUs (Intel Xeon).", "RPBE single point on a slab in our DFT code, with a search for lower electronic states, 2 runs (54 to 65 atoms): 41 to 94 s each on 16 vCPUs (Intel Xeon).", "searches for saddles and their ends with a learned potential, and not DFT (65 atoms): 27 s on one shared H100.", "rev-vdW-DF2 force constants of an adsorbate by finite differences in our DFT code, 2 runs (65 atoms): 434 to 597 s each on 16 vCPUs (AMD EPYC)."]}